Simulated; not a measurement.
{"formula": "Sc2(SeO3)3", "space_group": "P6_3/m", "property": "doping limits", "method": {"name": "r²SCAN supercells of the charged native defects, at one k-point, corrected for their size, and set against HSE06's band edges", "program": "VASP 6.6.1, with our DFT code for the band edges and the permittivity, and pydefect 0.10.1 for the correction", "known_error": "Where two crystals' limits differed by 0.75 eV or more, the one with the lower value had reached the higher measured carrier density in 26 of 26 p-type pairs, mostly against three oxides, and 36 of 47 n-type ones, and in wide gaps the limits can be too hopeful by 0.7 eV or more."}, "notes": ["The limits are from vacancies of Sc, Se and O; the vacancy of a whole SeO₃ ion; interstitial Sc, Se and O; the antisites O on Sc, O on Se, Sc on O, Se on O, Se on Sc and Sc on Se. Net charges are in brackets, with any spin. With its electrons paired, each is taken at its usual charges, or, if it has none, at growing charges of both signs, up to one that is too great for it, and beyond 4 only as far as its ions' full charges lead. Unpaired electrons are tried where one of those states has a level for them. A listed state needn't be the defect's stable one anywhere in the gap, and at a high charge may include carriers that the host traps beside it. No molecular ion was calculated as an interstitial. The supercell has 84 atoms, and its images lie 11.2 Å apart. There, at one mean-value k-point, away from Γ, VASP relaxed 101 defect structures with PBEsol, and then, with r²SCAN, each defect's best at each charge that it held. A relaxation stops, often at its first step in the second functional, once it is predicted to gain under 4 meV more in the first or 8 meV in the second, and that gain is counted. One that runs out of steps may have up to 50 meV left. The size correction (after Kumagai and Oba) uses a static permittivity of 7.5 to 9.1 by axis.", "A limit is the Fermi level at which the first of these native defects costs nothing, and says nothing of whether a dopant dissolves or is shallow.", "The remaining notes are on the crystal's structure and ground state.", "The gap in r²SCAN is typically 20 to 30% too narrow, by our tests."], "caution": "Some of these results are doubtful; see the notes after them.", "values": {"host_band_gap_eV": 5.71, "p_type_limit_above_valence_band_eV": null, "n_type_limit_below_conduction_band_eV": 1.59, "growth_for_these_limits": "the best for each doping", "are_only_lower_bounds": true}, "structure": {"cell": {"a": 8.187, "c": 7.671}, "sites": [["Sc", "4f", "1/3", "2/3", 0.0449], ["Se", "6h", 0.3018, 0.0319, 0.25], ["O", "6h", 0.1275, 0.509, 0.25], ["O", "12i", 0.1678, 0.7489, 0.5783]], "relaxed_in": "r²SCAN", "starting_structure": "a measured one from the Crystallography Open Database"}, "ground_state": {"method": "r²SCAN", "program": "our DFT code", "energy_above_hull_meV_per_atom": 0, "magnetic_order": "none"}, "notes_on_the_results": {"notes": ["Aligned by the mean electrostatic potential, HSE06's valence-band top lies 0.63 eV below r²SCAN's, and its conduction-band bottom 0.58 eV above r²SCAN's, whose gap is 4.50 eV with the supercell's settings. The chemical potentials are bounded by the crystal's competing phases, calculated in our DFT code with r²SCAN at 0 K, and by O₂ at 1000 K and 1 bar, with free energies from CODATA and the NIST-JANAF tables. Any lower form of its own formula is ignored.", "p-type limit: not settled, since the atoms didn't settle around interstitial Se (4+) and the whole cell rearranged around one form of Sc on O (4+, spin 1/2), which might pin first. The structures that did settle put it at 1.10 eV or more, counted from the valence-band top into the gap. With the Fermi level at that value, the O vacancy (2+) costs nothing. This is with chemical potentials, counted from the elements at 0 K, of −8.07 eV for Sc, −0.36 eV for Se and −1.10 eV for O, in equilibrium with O₂ gas at 1000 K and 1 bar and solid Sc₂O₂(SeO₃) from OQMD.", "In that growth, with the Fermi level at the valence-band top, the formation energies, in the order in which the donors would pin it, are −2.19 eV for the O vacancy (2+), −1.53 eV for the SeO₃ vacancy (2+), −3.02 eV for Sc on O (4+, spin 1/2), −3.76 eV for Sc on O (5+), −2.64 eV for Se on O (4+), −1.24 eV for Se on O (2+), −0.57 eV for the O vacancy (+, spin 1/2), −1.66 eV for Se on O (3+, spin 1/2), −1.57 eV for Sc on O (3+), −2.53 eV for Se on O (5+, spin 1/2), −1.10 eV for Se on Sc (3+), −1.05 eV for Se on O (6+, spin 1), −0.34 eV for Se on Sc (2+, spin 1/2), 0.10 eV for Sc on O (2+, spin 1/2), 0.21 eV for Se on Sc (+), 0.53 eV for Se on O (+, spin 1/2), 5.36 eV for O on Sc (3+, spin 1), 4.86 eV for O on Se (2+), 5.15 eV for O on Sc (2+, spin 3/2), 2.67 eV for Sc on O (+), 5.17 eV for O on Se (+, spin 1/2) and 5.58 eV for O on Sc (+, spin 1). Where a defect costs more at a greater charge, by these energies it never takes that charge with the Fermi level in the gap. For interstitial Sc (3+), interstitial Se (6+), a lower form of O on Sc (+, spin 1), a lower form of Sc on O (3+) and a lower form of Se on O (6+, spin 1) there is only a rough estimate from PBEsol, by which each would pin the Fermi level later. Around the O vacancy (2+), one Se atom nearby moves 1.1 Å away from the site, and then has 3 O at 1.65 to 1.91 Å.", "n-type limit: 1.59 eV, counted from the conduction-band bottom into the gap. With the Fermi level there, the Sc vacancy (3−) costs nothing. This is in the growth that favours n-type doping most, with chemical potentials, counted from the elements at 0 K, of −7.80 eV for Sc, 0.00 eV for Se and −1.28 eV for O, in equilibrium with elemental Se and solid Sc₂O₂(SeO₃) from OQMD. The limit depends on how stable solid Sc₂O₂(SeO₃) really is, for which only a predicted structure was used.", "In that growth, with the Fermi level at the conduction-band bottom, the formation energies, in the order in which the acceptors would pin it, are −4.77 eV for the Sc vacancy (3−), −2.69 eV for interstitial O (2−), −3.41 eV for the Se vacancy (4−), −4.56 eV for O on Se (6−), −3.78 eV for O on Se (5−, spin 1/2), −2.18 eV for O on Sc (3−), −2.87 eV for O on Se (4−), −3.48 eV for O on Sc (5−), −2.73 eV for O on Sc (4−, spin 1/2), −1.30 eV for the Sc vacancy (2−, spin 1/2), −2.48 eV for Se on O (4−), −1.24 eV for Se on O (2−), −1.58 eV for Se on O (3−, spin 1/2), −1.21 eV for O on Se (3−, spin 1/2), −1.21 eV for the Se vacancy (3−, spin 1/2), −0.28 eV for interstitial O (−, spin 1/2), −0.09 eV for O on Sc (2−, spin 1/2), 0.88 eV for Sc on O (3−), 0.42 eV for Sc on Se (−), 1.39 eV for O on Se (2−), 0.75 eV for Se on O (−, spin 1/2), 2.04 eV for Sc on O (2−, spin 1/2), 3.27 eV for O on Sc (−), 3.68 eV for Sc on O (−) and 3.92 eV for O on Se (−, spin 1/2). Around the Sc vacancy (3−), one O atom nearby moves 1.2 Å away from the site, and then has 1 Se at 1.63 Å, while 2 other O atoms move 1.1 to 1.2 Å away from the site.", "HSE06 often falls short in a gap this wide. DD-RSH-CAM, a hybrid whose exact exchange follows the crystal's screening in r²SCAN, puts the band edges 8.0 eV apart, by our DFT code and without spin–orbit coupling. In oxides that is often 0.5 eV or more too wide. With its edges in place of HSE06's, the same defects would give an n-type limit of 2.66 eV. That can't be trusted across so large a difference, but the limits from HSE06 are probably too hopeful.", "O on Se (4+), O on Se (3+) and Se on O (7+) are left out, since each doesn't hold that charge here, and takes electrons from the valence band or from distant atoms. Sc on O (4−) is left out, since it doesn't hold that charge here, and gives electrons to the conduction band or to distant atoms. Whether a defect holds a charge was tested only in PBEsol or r²SCAN, so a state that is left out might be held with the Fermi level between r²SCAN's band edge and HSE06's. One of the runs for each of O on Sc (3−) and O on Sc (5−) gave no usable energy, so a cheaper form may have been missed. A hole or an electron in a wide orbital that is made of a band's own states is taken to move with that band's edge from r²SCAN to HSE06. The formation energies above include that change, which is 0.63 eV for Se on O (6+, spin 1)."]}, "run_times": {"this_property": ["Our DFT code, r²SCAN single point (28 atoms, 3×3×3 k-mesh): 9 s on 4 vCPUs (Intel Xeon 6975P-C).", "Our DFT code, HSE06 single point with band energies (28 atoms, 3×3×3 k-mesh, bands at 1 k-point): 2.0 min on 16 vCPUs (Intel Xeon).", "Our DFT code, r²SCAN single point with band energies (28 atoms, 4×4×4 k-mesh, bands at 4 k-points): 30 s on 4 vCPUs (Intel Xeon).", "Our DFT code, r²SCAN DFPT Γ-point phonons, permittivity and Born charges with their ground state (28 atoms, 3×3×3 k-mesh, further k-points of its own for the field's response): 78 s on 16 vCPUs (AMD EPYC).", "pydefect, finite-size charge corrections, 150 runs: 1 to 3 s each on 4 vCPUs, summing to 5.4 min.", "Our DFT code, r²SCAN DFPT permittivity and Born charges with their ground state (28 atoms, 3×3×3 k-mesh, further k-points of its own for the field's response): 21 s on 16 vCPUs (AMD EPYC).", "Our DFT code, RPA@r²SCAN dielectric matrix at one q-point with its ground state (28 atoms, 1 k-point, 1,858 empty bands, 150 eV screening cutoff): 36 s on 16 vCPUs (AMD EPYC).", "Our DFT code, DD-RSH-CAM single point (28 atoms, 3×3×3 k-mesh): 80 s on 16 vCPUs (Intel Xeon 6975P-C).", "Our DFT code, DD-RSH-CAM's screened stand-in single point with band energies (28 atoms, 3×3×3 k-mesh, bands at 1 k-point): 3.0 min on 16 vCPUs (Intel Xeon).", "Its runs, timed or not, include those on the perfect crystal, and any on an element, but not those behind its hull of competing phases."]}}